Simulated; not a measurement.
{"formula": "Y2Ir5B4", "space_group": "Fmmm", "property": "orbital make-up of the electronic states", "method": {"name": "r²SCAN, with Löwdin's projections of the states", "program": "our DFT code", "known_error": "In our tests on 61 crystals, our DFT code and VASP agreed within 0.05 eV on a centre and 1 point on a share nine times in ten, but another choice of orbitals often changes a share by 10 to 60% of itself, and typically moves a centre by 0.1 eV, or by 0.3 for an early metal's d and 0.7 for a metal's p."}, "notes": ["Our DFT code projects the states on free atoms' orbitals, made orthogonal by Löwdin's method, and our own script averages over energy, so counts and shares are approximate.", "A shell's centre is the mean energy of the middle 80% of its filled states, over all its element's atoms, and its marks are the means around their 10% and 90% points. Its count includes its share of the bonds, so a formally empty shell has one too.", "Energies are from the Fermi level, and states are counted down to −12 eV, or −17 for Y 4d and B 2p. A shell may have gaps between its marks, so its centre is a mean and needn't be a level. Weight in a distant band can pull a mark far out, and the centre too.", "Densities of states are of both spins, and are converged to about 5%, except beside narrow peaks and in dips. Those at the Fermi level are averaged over about 0.1 eV, so beside a steep edge they take in its tail.", "The rest of the states lies in shells that aren't named, such as most elements' outer s, or in no orbital, as between the atoms. Most metals' empty p shells aren't projected on, so their neighbours' counts and shares take in part of that weight.", "The d shell of Y is wide enough to take in part of the neighbours' states, so its weight in the filled states and at the Fermi level can be too high.", "These states are calculated without spin–orbit coupling, which would split Ir 5d."], "values": {"filled_shells": {"Y 4d": {"electrons_per_atom": 2.0, "centre_eV": -3.48, "lower_mark_eV": -8.1, "upper_mark_eV": -0.6}, "Ir 5d": {"electrons_per_atom": 7.8, "centre_eV": -4.24, "lower_mark_eV": -7.5, "upper_mark_eV": -1.8}, "B 2p": {"electrons_per_atom": 2.5, "centre_eV": -5.15, "lower_mark_eV": -8.0, "upper_mark_eV": -1.7}}, "states_at_the_fermi_level_per_eV_per_atom": 0.28, "mean_states_per_eV_per_atom_in_ranges_from_the_fermi_level": {"−1.5 to 0 eV": 0.26, "−0.3 to 0 eV": 0.19, "0 to 0.3 eV": 0.36, "0 to 1.5 eV": 0.47}, "shares_at_the_fermi_level_percent": {"Y 4d": 40, "Ir 5d": 32, "B 2p": 16, "the rest": 13}, "states_at_the_fermi_level_per_eV_per_atom_of_its_element": {"Y 4d": 0.62, "Ir 5d": 0.2, "B 2p": 0.12}}, "structure": {"cell": {"a": 5.479, "b": 9.722, "c": 11.366}, "sites": [["Y", "8i", 0, 0, 0.3602], ["Ir", "4a", 0, 0, 0], ["Ir", "8e", 0.25, 0.25, 0], ["Ir", "8f", 0.25, 0.25, 0.25], ["B", "16m", 0, 0.1559, 0.1331]], "relaxed_in": "r²SCAN", "starting_structure": "a calculated one, made by putting other elements into a structure from the Materials Project or the Crystallography Open Database and relaxing it with the learned potential PET-OMat"}, "ground_state": {"method": "r²SCAN", "program": "our DFT code", "energy_above_hull_meV_per_atom": 0, "magnetic_order": "none"}, "notes_on_the_results": {"notes": ["Within 1.5 eV of the Fermi level the density of states, per eV and atom and averaged over about 0.1 eV, is highest (0.69) at +1.30 eV. Within 1.5 eV of the Fermi level it is lowest (0.12) at −0.60 eV."]}, "run_times": {"this_property": ["Our DFT code, r²SCAN single point with density of states (11 atoms, 8×8×8 k-mesh, 15×15×15 k-mesh for the density of states): 33 s on 16 vCPUs (AMD EPYC)."]}}